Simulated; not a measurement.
{"property": "XPS core-level shifts at a defect", "host": "zinc-blende GaP", "formula": "GaP", "space_group": "F-43m", "defect": "O on a site of P next to Si on a site of Ga", "symbol": "O_P–Si_Ga(0)", "charge": 0, "series": ["Core-level shifts of Si in zinc-blende GaP", "Core-level shifts of O in zinc-blende GaP", "Core-level shifts of the host's atoms around a guest on a site of P next to Si on a site of Ga in zinc-blende GaP"], "method": "Every value is calculated by DFT, and not measured, in the plane-wave PAW program VASP 6.6.1. The cell has 216 sites, on a lattice from r²SCAN in our DFT code, with one mean-value k-point, a cutoff of 410 eV, a finer grid for the density than usual and the PAW files Ga_GW, O, P_GW and Si_GW. The Ga that gets a hole has Ga_d_GW instead, whose d shell is in the valence, both with the hole and without, but not in the relaxation or the table of atoms. The start is the lowest state of this charge in an earlier search of many sites, shapes and spins, in r²SCAN and HSE06. Its relaxation is in the meta-GGA r²SCAN, as a closed shell. That state's bonds, charges and core levels are used to choose at most three atoms, within 5.5 Å of the defect. On that structure, r²SCAN, the screened hybrid HSE06 and the GGA PBEsol give each one's binding energy as the difference of two total energies (ΔSCF), without and with a whole core hole. Its electron leaves the cell, the valence electrons relax, and the atoms and the other core electrons are held. The hole has no spin, and there is no spin–orbit coupling. Such an energy holds a constant of the PAW file, so only its shift is given, from a reference in the same supercell. Our own code aligns each cell with the perfect one by its far atoms' core levels, and takes out the potential of a charged defect's images, as Kumagai and Oba's point charges (Phys. Rev. B 89, 195205) in the crystal's calculated static permittivity. Bader charges are from critic2, with the smooth valence density summed in the whole density's basins, so they can differ from all-electron ones. The warm-ups start from neutral atoms' density, which in a charged cell draws a harmless warning from VASP's mixer (BRMIX).", "definitions": "A positive shift is to a higher binding energy. It's that between two peaks of one sample, with one Fermi level, in the limit of few defects. A defect that moves the Fermi level also moves all the peaks together, which isn't counted. A charged defect's own potential is counted, with no screening by free carriers or by a nearby defect of the other sign. The initial-state part is from the Kohn–Sham core level in the ground state, and the screening part is the rest, which is negative where the electrons screen the hole better than at the reference. The final state is the one that an SCF with a closed shell reached, and there are no satellites, widths or intensities. Few atoms lie beside a dilute defect, so a shift doesn't show that its peak could be seen. A small v is a vacancy.", "lab_check": "This method missed its lab check, whose mark was a mean miss of 25%. On 36 shifts of a host's atom with one or two known bonds changed, r²SCAN's mean miss was 0.63 eV, or 56% of the measured shifts' mean size (59% in HSE06 and 52% in PBEsol). Of the 34 that were measured at 0.3 eV or more, it gave 33 the right sign and 1 almost no shift, but it gave the smaller shift of Si–H in silicon the wrong sign. All are lines of O, C, Si, Ge or As, so no metal's line was checked, and none was measured at a lone defect in a bulk crystal. They are of the same bond at a surface, at an interface or in a film, where its strain, screening and charge differ. Our shift was too large in 13 of the 14 where our defect was charged (mostly O–H), and too small in 15 of the 22 where it was neutral. On 6 shifts between two forms of a guest, mostly in heavily doped or implanted samples, r²SCAN's mean miss was 2.55 eV (89%), with every sign right. Most of that miss is from two shifts in SiO₂ between forms of opposite charge, which it made about 2.5 times too large.", "known_error": "In our tests in r²SCAN, a cell about twice as large moved 35 shifts at 16 charged defects by a mean 0.02 eV (1.5% of their mean size) and at most 0.08, and 12 shifts at 6 neutral ones by a mean 0.04 eV (6%) and at most 0.15, at a deep defect in silicon. A cutoff of 600 eV with harder PAW files for the light elements moved 20 shifts by a mean 0.01 eV (0.7%). Like atoms' core levels in the perfect cells differ by up to 0.04 eV, and mostly by under 0.01, so a shift of under 0.1 eV means little. Searching 61 defects again, with three times the random moves, found a lower state at 7 of their 183 stable charges (4%).", "notes": ["With one k-point, atoms that should be alike beside a deep defect in silicon can differ in their places and shifts, and the most shifted of them is the one given. This host has shown the same error.", "In our tests on a few gas molecules, the frozen core of this PAW file for Si made Si 2p shifts about 10% larger than all-electron ΔSCF's in PySCF with bonds to F or Cl, and about 20% with bonds to O.", "r²SCAN gives the Ga with one O at GaAs's neutral interstitial O a 2p shift of −0.21 eV, but the 3d shifts measured at oxidised GaAs have the other sign, at +0.45 and +1.0 eV (Landgren 1984, 10.1116/1.582823). That isn't in the lab check's score, as the number of O on those Ga is unsure."], "lines": [{"line": "Si 2p", "atom": "Si1", "which": "the defect's own Si", "neighbours_in_r²SCAN": "1 O at 1.62 Å and 3 P at 2.26 to 2.37 Å", "Bader_charge_in_r²SCAN_e": 2.35, "against": "the line of Si_Ga(+1) in the same crystal", "agreement_between_methods": "The three methods agree on the sign. They span 0.04 eV, or 29% of their mean size.", "parts_in_r²SCAN_eV": {"initial_state": -0.39, "screening": 0.27}, "alignment_and_images_included_in_r²SCAN_eV": -0.25, "reference_sites_in_r²SCAN": [{"neighbours": "4 P at 2.28 Å", "Bader_charge_e": 1.95}]}, {"line": "O 1s", "atom": "O2", "which": "the defect's own O", "neighbours_in_r²SCAN": "1 Si at 1.62 Å and 1 Ga at 1.97 Å", "Bader_charge_in_r²SCAN_e": -1.48, "against": "the line of O_P(+1) in the same crystal", "shift_eV": {"r²SCAN": -0.51, "HSE06": -0.55, "PBEsol": -0.46}, "agreement_between_methods": "The three methods agree on the sign. They span 0.09 eV, or 18% of their mean size.", "parts_in_r²SCAN_eV": {"initial_state": -1.07, "screening": 0.56}, "alignment_and_images_included_in_r²SCAN_eV": -0.2, "reference_sites_in_r²SCAN": [{"neighbours": "3 Ga at 2.02 to 2.03 Å", "Bader_charge_e": -1.18}]}, {"line": "Ga 2p", "atom": "Ga3", "which": "the Ga whose bonds the defect changes most, or one of several such, which is on or near a site of its own, 2.0 Å from the nearest part of the defect", "neighbours_in_r²SCAN": "1 O at 1.97 Å and 3 P at 2.33 to 2.45 Å", "Bader_charge_in_r²SCAN_e": 1.03, "against": "the line of Ga in the perfect crystal", "shift_eV": {"r²SCAN": 0.39, "HSE06": 0.4, "PBEsol": 0.33}, "agreement_between_methods": "The three methods agree on the sign. They span 0.07 eV, or 19% of their mean size.", "parts_in_r²SCAN_eV": {"initial_state": 0.17, "screening": 0.22}, "alignment_and_images_included_in_r²SCAN_eV": -0.04, "reference_sites_in_r²SCAN": [{"neighbours": "4 P at 2.36 Å", "Bader_charge_e": 0.8}]}], "structure_in_r²SCAN": {"shape": "One Si lies 0.30 Å from a 4-fold site of Ga, with 1 O at 1.62 Å and 3 P at 2.26 to 2.37 Å. One O lies between the sites, with 1 Si at 1.62 Å and 1 Ga at 1.97 Å. A 4-fold site of P is empty, 2.34 Å from the Si and 1.04 Å from the O. Those two atoms are 1.62 Å apart. Of the host's other atoms, these have drawn together: Ga–Ga from 3.86 to 2.74 Å.", "largest_force_eV_per_Å": 0.03, "triplet_above_the_closed_shell_at_this_structure_and_k_point_eV": 1.83, "references": {"O_P(+1)": "One O lies 0.39 Å from a 4-fold site of P, with 3 Ga at 2.02 to 2.03 Å.", "Si_Ga(+1)": "One Si lies on a 4-fold site of Ga, with 4 P at 2.28 Å."}, "primitive_cell_Å": ["2.7260 -2.7260 0.0000", "-2.7260 0.0000 -2.7260", "2.7260 2.7260 0.0000"], "supercell_matrix": [[-3, -6, -3], [-3, 0, 3], [-3, 0, -3]], "nearest_image_Å": 16.4}, "run_times": ["r²SCAN relaxation in VASP, with core levels and a triplet's single point, 3 runs (216 atoms): 640 to 1,834 s each on 16 vCPUs (AMD EPYC, Intel Xeon).", "r²SCAN relaxation of the perfect cell in VASP, with core levels (216 atoms): 505 s on 16 vCPUs (AMD EPYC).", "r²SCAN single point in VASP, and its Bader charges in critic2, 4 runs (216 atoms): 823 to 1,054 s each on 16 vCPUs (AMD EPYC, Intel Xeon).", "r²SCAN single points without a core hole and with each, in VASP, from a semilocal warm-up, 6 runs (216 atoms): 865 to 2,211 s each on 16 vCPUs (AMD EPYC, Intel Xeon).", "HSE06 single point without a core hole, in VASP, from a semilocal warm-up, 6 runs (216 atoms): 1,458 to 3,343 s each on 16 vCPUs (AMD EPYC, Intel Xeon).", "HSE06 single point with a core hole, in VASP, from a semilocal warm-up, 7 runs (216 atoms): 1,245 to 2,580 s each on 16 vCPUs (AMD EPYC, Intel Xeon).", "PBEsol single points without a core hole and with each, in VASP, from a semilocal warm-up, 6 runs (216 atoms): 366 to 852 s each on 16 vCPUs (AMD EPYC, Intel Xeon).", "PBEsol single point without a core hole, in VASP, from a semilocal warm-up (216 atoms): 176 s on 16 vCPUs (Intel Xeon)."]}